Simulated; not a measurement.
{"formula": "Sr3Ag3Al2", "space_group": "Pnma", "property": "electric field gradients and quadrupole couplings", "method": {"name": "r²SCAN", "program": "dft", "known_error": "In our tests on 74 crystals, 83 quadrupole couplings of various elements lay typically 10% from the measured ones, and within 25% four times in five, though small ones can be far off."}, "notes": ["The gradients are for atoms at rest. Vzz is the tensor's principal value of largest size. A coupling is the size of eQVzz/h, for the isotope's tabulated quadrupole moment Q (Stone, IAEA, INDC(NDS)-0833, 2021). A site's number counts its element's sites in the structure's order."], "caution": "Some of these results are doubtful; see the notes after them.", "values": {"sites": {"Sr1": {"Vzz_1e21_V_per_m2": 5.81, "asymmetry": 0.48, "isotope": "87Sr", "quadrupole_coupling_size_MHz": 42.8, "highest_NQR_line_MHz": 7.0}, "Sr2": {"Vzz_1e21_V_per_m2": -3.14, "asymmetry": 0.79, "isotope": "87Sr", "quadrupole_coupling_size_MHz": 23.1, "highest_NQR_line_MHz": 3.66}, "Ag1": {"Vzz_1e21_V_per_m2": 11.5, "asymmetry": 0.86}, "Ag2": {"Vzz_1e21_V_per_m2": 12.1, "asymmetry": 0.16}, "Al": {"Vzz_1e21_V_per_m2": 0.88, "asymmetry": 0.88, "Vzz_axis": "at 86° to its shortest bond (to Ag)", "isotope": "27Al", "quadrupole_coupling_size_MHz": 3.14, "highest_NQR_line_MHz": 0.846}}}, "structure": {"cell": {"a": 8.358, "b": 16.027, "c": 6.553}, "sites": [["Sr", "4c", 0.1503, 0.25, 0.1231], ["Sr", "8d", 0.0138, 0.1046, 0.6411], ["Ag", "4c", 0.3035, 0.25, 0.574], ["Ag", "8d", 0.1557, 0.0397, 0.1006], ["Al", "8d", 0.1427, 0.5957, 0.8665]], "relaxed_in": "r²SCAN", "starting_structure": "a calculated one from the Alexandria database"}, "ground_state": {"method": "r²SCAN", "program": "dft", "energy_above_hull_meV_per_atom": 16, "magnetic_order": "none"}, "notes_on_the_results": {"notes": ["By Löwdin's projections, Al's p orbital along the axis of Vzz holds 0.85 electrons, and the two across it 0.89 each on average. These counts move charge from anions to cations, so they compare only between sites with like neighbours, and to about 0.03 electron. In our tests an imbalance of under 0.2 electron followed the gradient poorly.", "At Sr1, Sr2, Ag1 and Ag2, a coarser mesh of k-points may change the gradient by up to a quarter, or by 0.04 × 10²¹ V/m² where it is small.", "Where the asymmetry is near 1, Vzz's sign and axis say little."]}, "run_times": {"this_property": ["r²SCAN single point with electric field gradients, 2 runs (32 atoms): 28 s (60 k-points) and 40 s (126 k-points) on 16 vCPUs (Intel Xeon).", "r²SCAN single point (32 atoms, 96 k-points): 61 s on 16 vCPUs (Intel Xeon).", "Together these used 34 vCPU-minutes."]}}